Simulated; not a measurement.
{"formula": "K3BiF6", "space_group": "P2_1/c", "property": "electric field gradients and quadrupole couplings", "method": {"name": "r²SCAN", "program": "dft", "known_error": "In our tests on 74 crystals, 83 quadrupole couplings of various elements lay typically 10% from the measured ones, and within 25% four times in five, though small ones can be far off."}, "notes": ["The gradients are for atoms at rest. Vzz is the tensor's principal value of largest size. A coupling is the size of eQVzz/h, for the isotope's tabulated quadrupole moment Q (Stone, IAEA, INDC(NDS)-0833, 2021, and for Bi arXiv:2503.19488). A site's number counts its element's sites in the structure's order. The gradients are calculated with harder PAW data than usual, which can change the gradients at elements other than Bi by about a tenth.", "Spin–orbit coupling is left out, which can move the gradients at and beside Bi. In our tests it moved some heavy elements' by next to nothing, and Bi's in Bi₂Se₃ by over half.", "The remaining notes are on the crystal's structure and ground state.", "Without spin–orbit coupling, the gap in r²SCAN of a compound of Pb, Bi or Po can be far wider than the real one, as it is in PbTe and Bi₂Te₃.", "With spin–orbit coupling a gap in r²SCAN is usually too narrow, so it needn't be nearer the real one than the gap without."], "caution": "Some of these results are doubtful; see the notes after them.", "values": {"sites": {"K1": {"Vzz_1e21_V_per_m2": -1.35, "asymmetry": 0.19, "isotope": "39K", "quadrupole_coupling_size_MHz": 1.97, "highest_NQR_line_MHz": 0.992}, "K2": {"Vzz_1e21_V_per_m2": 1.64, "asymmetry": 0.93, "isotope": "39K", "quadrupole_coupling_size_MHz": 2.4, "highest_NQR_line_MHz": 1.36}, "Bi": {"Vzz_1e21_V_per_m2": 4.98, "asymmetry": 0.4, "Vzz_axis": "at 61° to its shortest bond (to F)", "isotope": "209Bi", "quadrupole_coupling_size_MHz": 50.8, "highest_NQR_line_MHz": 8.36}, "F1": {"Vzz_1e21_V_per_m2": 3.96, "asymmetry": 0.28}, "F2": {"Vzz_1e21_V_per_m2": 4.3, "asymmetry": 0.2}, "F3": {"Vzz_1e21_V_per_m2": 4.23, "asymmetry": 0.08}}}, "structure": {"cell": {"a": 6.375, "b": 6.667, "c": 10.912, "beta": 123.91}, "sites": [["K", "2a", 0, 0, 0], ["K", "4e", 0.2194, 0.058, 0.7414], ["Bi", "2d", 0.5, 0, 0.5], ["F", "4e", 0.1588, 0.1817, 0.4454], ["F", "4e", 0.2418, 0.727, 0.4183], ["F", "4e", 0.3993, 0.0701, 0.2696]], "relaxed_in": "r²SCAN", "starting_structure": "a calculated one from the Alexandria database"}, "ground_state": {"method": "r²SCAN", "program": "dft", "energy_above_hull_meV_per_atom": 18, "magnetic_order": "none"}, "notes_on_the_results": {"notes": ["By Löwdin's projections, Bi's p orbital along the axis of Vzz holds 0.42 electrons, and the two across it 0.44 each on average. These counts move charge from anions to cations, so they compare only between sites with like neighbours, and to about 0.03 electron. In our tests an imbalance of under 0.2 electron followed the gradient poorly.", "Where the asymmetry is near 1, Vzz's sign and axis say little."]}, "run_times": {"this_property": ["r²SCAN single point with electric field gradients (20 atoms, 96 k-points, 800 eV cutoff): 21 s on 16 vCPUs (Intel Xeon).", "r²SCAN single point (20 atoms, 96 k-points): 14 s on 16 vCPUs (Intel Xeon).", "Together these used 9.3 vCPU-minutes."]}}